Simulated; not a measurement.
{"formula": "Sr2IrNbO6", "space_group": "C2/m", "property": "infrared spectrum", "method": {"name": "r²SCAN, from the harmonic vibrations at Γ and the Born charges", "program": "dft", "known_error": "In our tests of r²SCAN on 200 measured infrared and Raman lines of 41 crystals, half of the frequencies were within 1.6% and nine in ten within 7%, soft ones worst, but no intensity was compared with a measurement."}, "notes": ["By symmetry, the optical modes are 7Ag + 5Bg, seen in Raman spectra alone; and 6Au + 9Bu, seen in infrared spectra alone.", "Only a few kinds of bond are examined in naming a mode's motion, so it may also stretch others.", "The lines are at their harmonic, transverse frequencies. Stability away from Γ wasn't calculated. Intensities are areas, averaged over directions and for a mole of the formula as it's written. A relative one has the largest as 100, and is null where symmetry forbids the line. Brackets give the direction of the field that is absorbed. Only the main shares of the kinetic energy are given.", "The values leave out spin–orbit coupling.", "The remaining notes are on the crystal's structure and ground state.", "In our tests on compounds of Rh, Ir, Pd, Pt or Au with oxygen or a halogen, the gap in r²SCAN was typically 30 to 50% narrower than HSE06's, which may itself be too wide.", "With spin–orbit coupling a gap in r²SCAN is usually too narrow, so it needn't be nearer the real one than the gap without."], "caution": "Some of these results are doubtful; see the notes after them.", "values": {"infrared_active_lines": 15, "strongest_line_cm-1": 588, "its_intensity_km_per_mol": 2861, "total_intensity_km_per_mol": 13423, "highest_polar_longitudinal_frequency_cm-1": 757, "lines": [{"frequency_cm-1": 49, "symmetry": "Bg", "relative_intensity": null, "raman_active": true, "kinetic_energy": "O 100%"}, {"frequency_cm-1": 75, "symmetry": "Bg", "relative_intensity": null, "raman_active": true, "kinetic_energy": "O 94%"}, {"frequency_cm-1": 119, "symmetry": "Au (∥ b)", "relative_intensity": 11, "raman_active": false, "kinetic_energy": "Sr 67%, Ir 21%"}, {"frequency_cm-1": 124, "symmetry": "Bu (⊥ b)", "relative_intensity": 10, "raman_active": false, "kinetic_energy": "Sr 67%, Ir 21%"}, {"frequency_cm-1": 129, "symmetry": "Bg", "relative_intensity": null, "raman_active": true, "kinetic_energy": "Sr 93%"}, {"frequency_cm-1": 132, "symmetry": "Ag", "relative_intensity": null, "raman_active": true, "kinetic_energy": "Sr 99%"}, {"frequency_cm-1": 138, "symmetry": "Ag", "relative_intensity": null, "raman_active": true, "kinetic_energy": "Sr 86%"}, {"frequency_cm-1": 142, "symmetry": "Bu (⊥ b)", "relative_intensity": 9, "raman_active": false, "kinetic_energy": "Sr 67%, Ir 24%"}, {"frequency_cm-1": 187, "symmetry": "Ag", "relative_intensity": null, "raman_active": true, "kinetic_energy": "O 86%"}, {"frequency_cm-1": 264, "symmetry": "Au (∥ b)", "relative_intensity": 4, "raman_active": false, "kinetic_energy": "Nb 55%, Ir 36%"}, {"frequency_cm-1": 270, "symmetry": "Bu (⊥ b)", "relative_intensity": 5, "raman_active": false, "kinetic_energy": "Nb 59%, Ir 35%"}, {"frequency_cm-1": 273, "symmetry": "Bu (⊥ b)", "relative_intensity": 6, "raman_active": false, "kinetic_energy": "Nb 64%, Ir 31%"}, {"frequency_cm-1": 283, "symmetry": "Au (∥ b)", "relative_intensity": 6, "raman_active": false, "kinetic_energy": "O 96%"}, {"frequency_cm-1": 286, "symmetry": "Au (∥ b)", "relative_intensity": 2, "raman_active": false, "kinetic_energy": "O 99%"}, {"frequency_cm-1": 321, "symmetry": "Bu (⊥ b)", "relative_intensity": 22, "raman_active": false, "kinetic_energy": "O 91%"}, {"frequency_cm-1": 351, "symmetry": "Bu (⊥ b)", "relative_intensity": 27, "raman_active": false, "kinetic_energy": "O 83%"}, {"frequency_cm-1": 353, "symmetry": "Au (∥ b)", "relative_intensity": 32, "raman_active": false, "kinetic_energy": "O 76%, Nb 20%"}, {"frequency_cm-1": 360, "symmetry": "Bu (⊥ b)", "relative_intensity": 50, "raman_active": false, "kinetic_energy": "O 79%"}, {"frequency_cm-1": 370, "symmetry": "Bg", "relative_intensity": null, "raman_active": true, "kinetic_energy": "O 99%"}, {"frequency_cm-1": 385, "symmetry": "Ag", "relative_intensity": null, "raman_active": true, "kinetic_energy": "O 100%"}, {"frequency_cm-1": 388, "symmetry": "Ag", "relative_intensity": null, "raman_active": true, "kinetic_energy": "O 100%"}, {"frequency_cm-1": 588, "symmetry": "Au (∥ b)", "relative_intensity": 100, "raman_active": false, "kinetic_energy": "O 94%", "motion": "stretches Ir–O and Nb–O"}, {"frequency_cm-1": 589, "symmetry": "Bu (⊥ b)", "relative_intensity": 94, "raman_active": false, "kinetic_energy": "O 95%", "motion": "stretches Ir–O and Nb–O"}, {"frequency_cm-1": 602, "symmetry": "Bu (⊥ b)", "relative_intensity": 92, "raman_active": false, "kinetic_energy": "O 95%", "motion": "stretches Ir–O and Nb–O"}, {"frequency_cm-1": 740, "symmetry": "Ag", "relative_intensity": null, "raman_active": true, "kinetic_energy": "O 100%", "motion": "stretches Ir–O and Nb–O"}, {"frequency_cm-1": 743, "symmetry": "Bg", "relative_intensity": null, "raman_active": true, "kinetic_energy": "O 100%", "motion": "stretches Ir–O and Nb–O"}, {"frequency_cm-1": 812, "symmetry": "Ag", "relative_intensity": null, "raman_active": true, "kinetic_energy": "O 100%", "motion": "stretches Ir–O and Nb–O"}]}, "structure": {"cell": {"a": 9.752, "b": 5.603, "c": 5.676, "beta": 125.58}, "sites": [["Sr", "4i", 0.2512, 0, 0.7482], ["Ir", "2a", 0, 0, 0], ["Nb", "2d", 0, 0.5, 0.5], ["O", "4i", 0.2538, 0, 0.1992], ["O", "8j", 0.0286, 0.2524, 0.2833]], "relaxed_in": "r²SCAN", "starting_structure": "a calculated one, made by putting other elements into a structure from the Materials Project or the Crystallography Open Database and relaxing it with the learned potential PET-OMat"}, "ground_state": {"method": "r²SCAN", "program": "dft", "energy_above_hull_meV_per_atom": 4, "magnetic_order": "none"}, "notes_on_the_results": {"notes": ["The second strongest line, at 589 cm⁻¹, is 94% as strong as the strongest, so a small error could make them change places.", "The Born charges, as means over directions and each element's atoms, are 2.63 for Sr, 1.66 for Ir, 8.75 for Nb and −2.61 for O. A line's dipole needn't follow from the mean Born charges, since their principal values run from −4.92 to −1.40 for O."]}, "run_times": {"this_property": ["r²SCAN DFPT Γ-point phonons, permittivity and Born charges with their ground state (10 atoms, 5×5×5 k-mesh, further k-points of its own for the field's response): 45 s on 16 vCPUs (AMD EPYC)."]}}